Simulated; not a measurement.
{"formula": "Ag4ScF7", "space_group": "C2/m", "property": "phonon spectrum", "method": {"name": "harmonic phonons by finite displacements in r²SCAN", "program": "Our DFT code for the forces and phonopy 4.13 for the interpolation, with our own scripts for the force constants and sums", "known_error": "In our tests of r²SCAN, 11 of 136 crystals with a measured structure had an imaginary mode, and in 7 crystals whose lowest mode was at 20i to 73i cm⁻¹, VASP's lay within 9 cm⁻¹ of it."}, "notes": ["The force constants are from frozen waves at 6 distinct wavevectors, on a superlattice that is at least 8 Å across.", "The LO–TO splitting is from Born charges and ε∞ found by perturbation theory in our DFT code with r²SCAN.", "The optical frequencies at Γ are without the shift of the longitudinal modes.", "The zone's boundary is listed only where a wave doubles the cell.", "The dispersion's lines are in the reciprocal axes of the conventional cell, and run from Γ up to the wave that doubles the primitive cell. A point with * is interpolated, which is least sure for the lowest branches, and can make a real mode imaginary. At ζ = 0 the longitudinal modes have their shift for that direction. On a superlattice under 10 Å across, a low mode with * can be off by half or more, as one was in our test of HfVGe.", "A negative frequency is an imaginary one.", "Wavevectors q are in the reciprocal axes of the conventional cell.", "The remaining notes are on the crystal's structure and ground state.", "r²SCAN puts Cu's and Ag's filled d levels too high, so such a compound's gap is typically 1 to 2 eV too narrow, and can close."], "caution": "Some of these results are doubtful; see the notes after them.", "values": {"has_imaginary_modes": true, "most_imaginary_frequency_cm-1": -32, "most_imaginary_at": "Γ", "highest_frequency_cm-1": 597, "optical_frequencies_at_gamma_cm-1": [-32, 27, 34, 37, 53, 54, 61, 65, 67, 84, 90, 101, 109, 111, 113, 126, 136, 145, 150, 205, 223, 228, 229, 243, 274, 279, 289, 302, 386, 449, 486, 487, 532], "highest_longitudinal_frequency_at_gamma_cm-1": 580, "frequencies_at_zone_boundary_cm-1": {"q = (0, 0, 1/2)": [-30, 28, 29, 31, 31, 40, 42, 43, 46, 54, 83, 84, 91, 96, 108, 112, 114, 125, 141, 159, 163, 175, 212, 218, 223, 229, 230, 276, 282, 292, 299, 405, 456, 482, 532, 538], "q = (1, 0, 0)": [-30, -24, 13, 28, 31, 39, 52, 53, 59, 64, 72, 73, 78, 96, 102, 106, 111, 113, 136, 137, 137, 150, 208, 225, 227, 240, 241, 283, 289, 302, 310, 384, 454, 486, 527, 532], "q = (1/2, 1/2, 1/2)": [-27, 9, 20, 23, 36, 46, 65, 68, 73, 80, 81, 83, 104, 109, 111, 127, 147, 155, 170, 182, 194, 201, 206, 219, 226, 260, 288, 309, 329, 333, 395, 405, 432, 437, 483, 594], "q = (1, 0, 1/2)": [-23, -10, 6, 26, 35, 41, 47, 49, 54, 64, 83, 84, 90, 100, 105, 114, 114, 126, 138, 160, 166, 174, 204, 213, 225, 228, 239, 277, 282, 292, 299, 408, 454, 483, 526, 532], "q = (1/2, 1/2, 0)": [-21, 7, 18, 34, 37, 48, 52, 66, 67, 71, 76, 82, 101, 105, 111, 119, 124, 153, 154, 168, 179, 219, 227, 231, 247, 247, 293, 300, 330, 332, 375, 420, 437, 442, 475, 595]}, "dispersion_cm-1": {"(ζ, 0, 0)": {"ζ = 0": [-32, 0, 0, 0, 27, 37, 43, 53, 54, 61, 65, 84, 90, 91, 101, 109, 111, 113, 127, 136, 145, 151, 208, 223, 228, 229, 256, 279, 289, 302, 310, 386, 454, 486, 527, 532], "ζ = 1/2*": [-31, -18, 8, 31, 33, 34, 36, 53, 62, 63, 65, 82, 84, 92, 100, 108, 112, 113, 131, 137, 141, 151, 208, 224, 228, 232, 251, 281, 289, 302, 310, 385, 454, 486, 527, 532], "ζ = 1": [-30, -24, 13, 28, 31, 39, 52, 53, 59, 64, 72, 73, 78, 96, 102, 106, 111, 113, 136, 137, 137, 150, 208, 225, 227, 240, 241, 283, 289, 302, 310, 384, 454, 486, 527, 532]}, "(0, ζ, 0)": {"ζ = 0": [-31, 0, 0, 0, 27, 34, 37, 53, 54, 61, 67, 72, 84, 90, 101, 109, 111, 113, 126, 137, 145, 150, 205, 223, 228, 243, 258, 274, 279, 302, 351, 386, 449, 486, 487, 580], "ζ = 1/2*": [-21, 13, 20, 27, 37, 52, 53, 61, 69, 72, 75, 82, 100, 107, 110, 120, 124, 151, 156, 168, 178, 220, 223, 235, 244, 248, 294, 300, 330, 331, 375, 420, 437, 443, 475, 595], "ζ = 1": [-30, -24, 13, 28, 31, 39, 52, 53, 59, 64, 72, 73, 78, 96, 102, 106, 111, 113, 136, 137, 137, 150, 208, 225, 227, 240, 241, 283, 289, 302, 310, 384, 454, 486, 527, 532]}, "(0, 0, ζ)": {"ζ = 0": [-32, 0, 0, 0, 27, 34, 37, 53, 54, 65, 67, 71, 84, 90, 108, 111, 113, 117, 136, 145, 148, 165, 222, 223, 228, 229, 243, 279, 281, 289, 302, 386, 483, 486, 527, 532], "ζ = 1/4*": [-31, 12, 18, 29, 30, 37, 45, 47, 53, 64, 69, 78, 88, 96, 105, 107, 113, 122, 143, 151, 156, 166, 218, 222, 225, 230, 236, 277, 282, 290, 301, 394, 468, 486, 532, 533], "ζ = 1/2": [-30, 28, 29, 31, 31, 40, 42, 43, 46, 54, 83, 84, 91, 96, 108, 112, 114, 125, 141, 159, 163, 175, 212, 218, 223, 229, 230, 276, 282, 292, 299, 405, 456, 482, 532, 538]}}, "density_of_states": {"bin_width_cm-1": 40, "percent_of_modes": [11, 17, 14, 10, 5, 11, 5, 7, 3, 3, 2, 4, 2, 1, 2], "percent_imaginary": 2.2}, "mean_frequency_cm-1": null, "zero_point_energy_meV_per_atom": null, "vibrational_entropy_J_per_K_mol_atoms": null, "isochoric_heat_capacity_J_per_K_mol_atoms": null}, "structure": {"cell": {"a": 16.534, "b": 4.028, "c": 5.506, "beta": 103.06}, "sites": [["Ag", "4i", 0.2891, 0, 0.7801], ["Ag", "4i", 0.4099, 0, 0.4625], ["Sc", "2a", 0, 0, 0], ["F", "2b", 0, 0.5, 0], ["F", "4i", 0.0672, 0, 0.7418], ["F", "4i", 0.1047, 0, 0.2695], ["F", "4i", 0.2742, 0, 0.2295]], "relaxed_in": "r²SCAN", "starting_structure": "a calculated one from the Alexandria database"}, "ground_state": {"method": "r²SCAN", "program": "our DFT code", "energy_above_hull_meV_per_atom": 60, "magnetic_order": "none"}, "notes_on_the_results": {"notes": ["There are imaginary modes at 6 of the 6 wavevectors that were calculated. The lowest calculated mode is 32i cm⁻¹ at Γ. It has 64% of its kinetic energy on Ag and 31% on F, and moves the atoms mostly along b. F moves furthest. So the crystal would distort at 0 K, unless zero-point motion prevents it. Heat can make such a structure stable, which harmonic phonons can't show.", "The sums over the modes don't count as values, since they need every mode to be real. With every imaginary mode, which is 2.2% of all, taken as a real one of the same size, the sums over the zone give a mean frequency of 187 cm⁻¹, a zero-point energy of 34.9 meV per atom, and at 298 K an entropy of 38.5 and a heat capacity of 22.6 J/(K·mol of atoms). The lowest gap in the spectrum runs from 420 to 427 cm⁻¹.", "The remaining notes are on the crystal's structure and ground state.", "The crystal's relaxation moved far from the starting structure."]}, "run_times": {"this_property": ["Our DFT code, r²SCAN single point (12 atoms, 160 k-points): 23 s on 4 vCPUs (Intel Xeon).", "Our DFT code, r²SCAN single point, 106 runs: from 11 s (12 atoms, 160 k-points) to 51 s (24 atoms, 80 k-points) on 16 vCPUs, summing to 44 min.", "Our DFT code, r²SCAN DFPT permittivity and Born charges with their ground state (12 atoms, 128 k-points, further k-points of its own for the field's response): 51 s on 16 vCPUs (Intel Xeon).", "phonopy, phonon spectrum and thermal properties from given force constants (12 atoms): 4 s on 4 vCPUs (AMD EPYC).", "phonopy, phonon density of states from given force constants (12 atoms): 2 s on 4 vCPUs (AMD EPYC).", "phonopy, phonon dispersion from given force constants (12 atoms): 1 s on 4 vCPUs (AMD EPYC).", "Together these used 12 vCPU-hours."]}}